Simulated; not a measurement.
{"formula": "MgCdSe2", "space_group": "Cm", "property": "infrared spectrum", "method": {"name": "r²SCAN+rVV10, from the harmonic vibrations at Γ and the Born charges, with the response to a field in r²SCAN", "program": "dft", "known_error": "In our tests of r²SCAN on 200 measured infrared and Raman lines of 41 crystals, half of the frequencies were within 1.6% and nine in ten within 7%, soft ones worst, but no intensity was compared with a measurement."}, "notes": ["By symmetry, the optical modes are 14A′ + 7A″, seen in both Raman and infrared spectra.", "Only a few kinds of bond are examined in naming a mode's motion, so it may also stretch others.", "The lines are at their harmonic, transverse frequencies. Stability away from Γ wasn't calculated. Intensities are areas, averaged over directions and for a mole of the formula as it's written. A relative one has the largest as 100. Brackets give the direction of the field that is absorbed. Only the main shares of the kinetic energy are given.", "The remaining notes are on the crystal's structure and ground state.", "The gap in r²SCAN+rVV10 is typically 20 to 30% too narrow, by our tests."], "structure": {"cell": {"a": 15.682, "b": 4.265, "c": 7.363, "beta": 117.87}, "sites": [["Mg", "2a", 0, 0, 0], ["Mg", "2a", 0.2528, 0, 0.5879], ["Cd", "2a", 0.5027, 0, 0.5003], ["Cd", "2a", 0.7496, 0, 0.081], ["Se", "2a", 0.0674, 0, 0.392], ["Se", "2a", 0.3123, 0, 0.3175], ["Se", "2a", 0.5588, 0, 0.899], ["Se", "2a", 0.814, 0, 0.8071]], "relaxed_in": "r²SCAN+rVV10", "starting_structure": "a calculated one from the Alexandria database"}, "values": {"infrared_active_lines": 21, "strongest_line_cm-1": 286, "its_intensity_km_per_mol": 195, "total_intensity_km_per_mol": 877, "highest_polar_longitudinal_frequency_cm-1": 322, "lines": [{"frequency_cm-1": 36, "symmetry": "A″ (∥ b)", "relative_intensity": 0, "raman_active": true, "kinetic_energy": "Cd 64%, Se 35%"}, {"frequency_cm-1": 38, "symmetry": "A′ (⊥ b)", "relative_intensity": 0, "raman_active": true, "kinetic_energy": "Cd 54%, Se 42%"}, {"frequency_cm-1": 53, "symmetry": "A′ (⊥ b)", "relative_intensity": 0, "raman_active": true, "kinetic_energy": "Se 54%, Cd 31%"}, {"frequency_cm-1": 54, "symmetry": "A′ (⊥ b)", "relative_intensity": 0, "raman_active": true, "kinetic_energy": "Se 52%, Cd 35%"}, {"frequency_cm-1": 55, "symmetry": "A″ (∥ b)", "relative_intensity": 0, "raman_active": true, "kinetic_energy": "Se 57%, Cd 27%, Mg 15%"}, {"frequency_cm-1": 63, "symmetry": "A″ (∥ b)", "relative_intensity": 0, "raman_active": true, "kinetic_energy": "Se 74%, Mg 23%"}, {"frequency_cm-1": 144, "symmetry": "A′ (⊥ b)", "relative_intensity": 0, "raman_active": true, "kinetic_energy": "Se 50%, Cd 45%"}, {"frequency_cm-1": 153, "symmetry": "A′ (⊥ b)", "relative_intensity": 21, "raman_active": true, "kinetic_energy": "Se 52%, Cd 45%", "motion": "stretches Cd–Se"}, {"frequency_cm-1": 161, "symmetry": "A′ (⊥ b)", "relative_intensity": 2, "raman_active": true, "kinetic_energy": "Se 74%, Cd 22%", "motion": "stretches Cd–Se"}, {"frequency_cm-1": 173, "symmetry": "A″ (∥ b)", "relative_intensity": 33, "raman_active": true, "kinetic_energy": "Se 66%, Cd 34%", "motion": "stretches Cd–Se"}, {"frequency_cm-1": 173, "symmetry": "A′ (⊥ b)", "relative_intensity": 51, "raman_active": true, "kinetic_energy": "Se 66%, Cd 33%", "motion": "stretches Cd–Se"}, {"frequency_cm-1": 177, "symmetry": "A″ (∥ b)", "relative_intensity": 13, "raman_active": true, "kinetic_energy": "Se 66%, Cd 34%", "motion": "stretches Cd–Se"}, {"frequency_cm-1": 177, "symmetry": "A′ (⊥ b)", "relative_intensity": 19, "raman_active": true, "kinetic_energy": "Se 84%, Cd 16%", "motion": "stretches Cd–Se"}, {"frequency_cm-1": 181, "symmetry": "A′ (⊥ b)", "relative_intensity": 4, "raman_active": true, "kinetic_energy": "Se 81%, Cd 19%", "motion": "stretches Cd–Se"}, {"frequency_cm-1": 187, "symmetry": "A′ (⊥ b)", "relative_intensity": 2, "raman_active": true, "kinetic_energy": "Se 79%, Cd 21%", "motion": "stretches Cd–Se"}, {"frequency_cm-1": 273, "symmetry": "A″ (∥ b)", "relative_intensity": 30, "raman_active": true, "kinetic_energy": "Mg 76%, Se 24%", "motion": "stretches Mg–Se"}, {"frequency_cm-1": 273, "symmetry": "A′ (⊥ b)", "relative_intensity": 59, "raman_active": true, "kinetic_energy": "Mg 77%, Se 23%", "motion": "stretches Mg–Se"}, {"frequency_cm-1": 275, "symmetry": "A′ (⊥ b)", "relative_intensity": 40, "raman_active": true, "kinetic_energy": "Mg 80%, Se 19%", "motion": "stretches Mg–Se"}, {"frequency_cm-1": 280, "symmetry": "A″ (∥ b)", "relative_intensity": 65, "raman_active": true, "kinetic_energy": "Mg 76%, Se 24%", "motion": "stretches Mg–Se"}, {"frequency_cm-1": 286, "symmetry": "A′ (⊥ b)", "relative_intensity": 100, "raman_active": true, "kinetic_energy": "Mg 88%", "motion": "stretches Mg–Se"}, {"frequency_cm-1": 298, "symmetry": "A′ (⊥ b)", "relative_intensity": 10, "raman_active": true, "kinetic_energy": "Mg 92%", "motion": "stretches Mg–Se"}]}, "ground_state": {"method": "r²SCAN+rVV10", "program": "dft", "energy_above_hull_meV_per_atom": 12, "magnetic_order": "none"}, "notes_on_the_results": {"notes": ["The Born charges, as means over directions and each element's atoms, are 1.94 for Mg, 2.13 for Cd and −2.03 for Se."]}, "run_times": {"this_property": ["r²SCAN+rVV10 finite-difference Γ-point phonons with their ground state (8 atoms, 64 k-points): 92 s on 16 vCPUs (AMD EPYC).", "r²SCAN DFPT permittivity and Born charges with their ground state (8 atoms, 64 k-points, 200-point k-mesh for the density and further k-points of its own for the field's response): 61 s on 16 vCPUs (AMD EPYC).", "Together these used 41 vCPU-minutes."]}}